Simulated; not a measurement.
{"what": "The least recoil energy that knocks H off a surface, as in sputtering and in the ion step of plasma atomic layer etching", "surface": "α-quartz SiO₂(0001) with 9.7 geminal silanols per nm²", "kick": "It's given to the H atom, along the outward normal.", "series": "Other records change the material, its ending, the modifier, its coverage, the kicked atoms or the angle.", "method": "Born–Oppenheimer molecular dynamics in plane-wave PAW DFT, with r²SCAN in VASP, a cutoff of 400 eV and no dipole correction. It has Γ alone, Gaussian smearing of 0.08 eV, whose free energy it follows, and the PAW files H, O and Si.", "search": "The kicked atoms are given one common velocity, and the rest start still, at 0 K. Velocity Verlet moves them on VASP's forces, with no thermostat and a time step that keeps each move under about 0.1 Å. As bonds stretch, the electrons are solved again from spin-polarised starts, and a lower state is taken. A trial near the threshold then goes back to about where that state became the lower. The energy that it still gains is added to the outward motion of the kicked atoms and their ligands. A trial ends once the leading atom has turned back, or has come clear, with whatever it carries, by 2.5 Å more than the covalent radii's sum and at least 4 Å, or by 0.8 Å less once it's over the whole slab and pulled by under 0.2 eV/Å. One that does neither in 1.6 ps or 700 steps, or that nears the slab's next image, counts as not leaving. One that is clear counts as leaving if it has energy to spare. That is its kinetic energy along the normal, less the binding that remains and the numerical drift of the total energy, of which a hot molecule, or one with atoms that weren't kicked, is charged only its rise's share. The binding comes from the slab and the fragment calculated apart, each neutral and as it stands. Kicks are tried until one that takes it off and one that doesn't lie within 6%. That assumes that a stronger kick never does less, which can fail where the atom runs into others or can take them with it. Where that seemed likely, a weaker kick was tried too.", "limits": "This is one site and one direction, and counts only the first flight. What leaves is taken to be neutral, and the electrons stay in their lowest state that was found. Their total spin is free to change, which a real flight may be too quick for, and would then cost more. There are no vibrations, which would spread the threshold, and no spin–orbit coupling, which would lower it for a heavy open-shell atom. It isn't the ion energy at which sputtering begins, since an ion passes on only part of its energy, and that has to be turned outwards.", "check_against_measurements": "Three thresholds in r²SCAN were checked against electron-beam damage. A threshold's largest part is the energy to free an atom, which was checked by 24 elements' cohesive energies, without zero-point or spin–orbit terms. In r²SCAN those are a mean of 0.36 eV (6%) off, and the differences between elements 0.51 eV (25%), of which 94% have the right sign. The three thresholds meet the marks that were set beforehand, and those differences miss theirs, of 20%. Neither check has a surface of this sort, so it's unchecked.", "slab": "H₂₈O₈₄Si₃₅, over 144 Å². The slab was cut from the bulk crystal, with five planes of Si. Its lowest layers are held at the bulk's places, and their cut bonds are capped with OH. Its top was annealed with the learned potential PET-MAD-S 1.6, and r²SCAN+rVV10 then chose among several forms. Its lattice is r²SCAN+rVV10's, from our DFT code. Its free atoms were relaxed in r²SCAN in VASP, to a largest force of 0.03 eV/Å.", "threshold_in_r²SCAN": {"eV": 7.28, "between_eV": [7.195, 7.591], "found": "where the spare energy vanishes, by interpolation", "the_H_leaves_just_above_it_as": "H", "ratio_to_the_frozen_removal_energy": 1.27, "note": "After a kick of 7.195 eV, H comes clear, but too slowly along the normal to get away. It then still has 1.3 eV of sideways motion, and wasn't followed further, so it might bounce off, and a kick under this threshold remove it in the end."}, "the_kicked_atoms": {"about": "In r²SCAN, before the kick. Bonds are judged by distance, up to 1.25 times the covalent radii's sum, but none is counted between a compound's cations, and only one for an H on a non-metal. Bader's charges scatter by about 0.1 e between like atoms.", "kicked_mass_Da": 1.0, "depth_of_the_H_under_the_highest_atom_Å": 0.0, "bonds_to_the_rest_Å": {"H–O": [0.98]}, "Bader_charges_e": {"the_kicked_H": 0.71, "mean_of_the_atoms_that_hold_it": {"O": -1.5}}, "the_slab's_gap_on_these_k_points_eV": 6.52}, "frozen_removal_energy": {"about": "The energy to take the kicked atoms far away with every atom frozen, theirs and the slab's, as single points on the r²SCAN structure. The slab and the free atoms are each neutral, and each the lowest that a few starting spins led to. The other methods start from r²SCAN's electronic states, and only rVV10 has long-range dispersion. Nothing relaxes, so it's more than a desorption energy.", "eV": {"r²SCAN": 5.71, "r²SCAN+rVV10": 5.74, "PBEsol": 5.95, "RPBE": 5.44, "HSE06": 5.75}, "the_methods": "agree that it costs energy", "spread_eV": 0.5, "spread_%_of_r²SCAN's": 8.8, "moments_in_r²SCAN_μB": {"free H": 1, "the slab that is left": 1.0}}, "trials_in_r²SCAN": [{"kick_eV": 7.195, "outcome": "H comes clear, but would fall back", "after_fs": 22, "steps_calculated": 63, "highest_rise_Å": 2.5, "kinetic_energy_along_the_normal_eV": 0.01, "binding_that_remains_eV": 0.06, "spare_eV": -0.08, "gained_by_changes_of_spin_state_eV": 0.02, "drift_of_the_total_energy_%_of_the_kick": 0.4}, {"kick_eV": 7.591, "outcome": "H leaves", "after_fs": 18, "steps_calculated": 53, "highest_rise_Å": 3.02, "kinetic_energy_along_the_normal_eV": 0.35, "binding_that_remains_eV": 0.04, "spare_eV": 0.28, "gained_by_changes_of_spin_state_eV": 0.03, "drift_of_the_total_energy_%_of_the_kick": 0.4}, {"kick_eV": 8.298, "outcome": "H leaves", "after_fs": 14, "steps_calculated": 48, "highest_rise_Å": 3.25, "kinetic_energy_along_the_normal_eV": 1.24, "binding_that_remains_eV": 0.03, "spare_eV": 1.19, "gained_by_changes_of_spin_state_eV": 0.02, "drift_of_the_total_energy_%_of_the_kick": 0.3}], "the_slowest_flight_that_left": {"about": "In r²SCAN, after the kick of 7.591 eV. The rise, the kinetic energy and the pull are along the normal, for the centre of mass of the kicked atoms with any ligands that hung on them, less any that have broken away. Their moment is that within the PAW spheres, which hold only part of it.", "columns": ["fs", "rise_Å", "kinetic_energy_eV", "the_cell's_potential_energy_eV", "pull_back_eV_per_Å", "moment_μB"], "rows": [[1.43, 0.54, 6.99, 0.57, 2.8, 0.0], [2.99, 1.06, 4.77, 2.43, 5.11, 0.0], [4.88, 1.55, 2.35, 4.19, 4.63, 0.0], [7.6, 2.01, 1.0, 5.09, 1.81, 0.28], [12.1, 2.51, 0.47, 5.55, 0.49, 0.35], [17.94, 3.02, 0.35, 5.76, 0.08, 0.38]], "hardest_pull_eV_per_Å": 5.17, "at_a_rise_of_Å": 1.15, "as_H_comes_clear": {"angle_from_the_normal_deg": 63, "kinetic_energy_of_its_sideways_motion_eV": 1.37, "kinetic_energy_of_the_slab_eV": 0.14, "largest_move_of_an_atom_of_the_slab_Å": 0.19}}, "least_energy_of_a_particle_that_could_give_the_kick": {"about": "By the kinematics of one elastic head-on collision, from the r²SCAN threshold. They hold only for one direct hit from behind the atom, as by an electron that has crossed a thin foil, and aren't thresholds for a plasma's ions.", "an_ion_eV": {"He": 11.3, "Ne": 40.2, "Ar": 75.8, "Kr": 155.0, "Xe": 241.0}, "an_electron_keV": 3.34}, "tests_of_the_method": {"The frozen removal energy in r²SCAN on a shifted 2×2 mesh": {"eV": 5.71, "difference_eV": 0.0, "difference_%": 0.0}}, "structure": {"about": "In Å, with atoms counted from 0.", "cell": [[12.878, 0.0, 0.0], [-6.439, 11.153, 0.0], [0.0, 0.0, 23.3]], "symbols": ["Si", "Si", "Si", "Si", "Si", "Si", "Si", "O", "O", "O", "O", "O", "O", "O", "O", "O", "O", "O", "O", "O", "O", "Si", "Si", "Si", "Si", "Si", "Si", "Si", "O", "O", "O", "O", "O", "O", "O", "O", "O", "O", "O", "O", "O", "O", "Si", "Si", "Si", "Si", "Si", "Si", "Si", "O", "O", "O", "O", "O", "O", "O", "O", "O", "O", "O", "O", "O", "O", "Si", "Si", "Si", "Si", "Si", "Si", "Si", "O", "O", "O", "O", "O", "O", "O", "O", "O", "O", "O", "O", "O", "O", "Si", "Si", "Si", "Si", "Si", "Si", "Si", "O", "O", "O", "O", "O", "O", "O", "O", "O", "O", "O", "O", "O", "O", "H", "H", "H", "H", "H", "H", "H", "H", "H", "H", "H", "H", "H", "H", "O", "O", "O", "O", "O", "O", "O", "H", "H", "H", "H", "H", "H", "H", "O", "O", "O", "O", "O", "O", "O", "H", "H", "H", "H", "H", "H", "H"], "positions": [[-0.493, 2.562, 3.098], [-1.413, 7.342, 3.098], [4.106, 0.968, 3.098], [3.186, 5.748, 3.098], [2.267, 10.528, 3.098], [7.786, 4.155, 3.098], [6.866, 8.935, 3.098], [0.478, 3.7, 3.697], [-0.442, 8.48, 3.697], [5.077, 2.107, 3.697], [4.157, 6.887, 3.697], [9.677, 0.514, 3.697], [8.757, 5.293, 3.697], [-5.042, 10.073, 3.697], [-2.709, 11.097, 4.291], [2.81, 4.724, 4.291], [1.891, 9.504, 4.291], [7.41, 3.131, 4.291], [6.49, 7.911, 4.291], [-0.869, 1.538, 4.291], [-1.789, 6.317, 4.291], [-3.974, 10.299, 4.89], [1.545, 3.926, 4.89], [0.625, 8.706, 4.89], [6.144, 2.333, 4.89], [5.224, 7.113, 4.89], [10.744, 0.739, 4.89], [-3.054, 5.519, 4.89], [2.008, 2.511, 5.503], [1.09, 7.292, 5.503], [6.609, 0.919, 5.505], [5.689, 5.699, 5.503], [4.768, 10.478, 5.504], [10.288, 4.105, 5.503], [-3.51, 8.885, 5.503], [-4.651, 11.141, 6.092], [0.869, 4.768, 6.092], [-0.051, 9.548, 6.092], [5.468, 3.175, 6.091], [4.548, 7.954, 6.092], [10.068, 1.581, 6.092], [9.148, 6.362, 6.092], [1.757, 1.473, 6.716], [0.839, 6.253, 6.716], [-0.081, 11.032, 6.717], [5.438, 4.661, 6.717], [4.518, 9.439, 6.717], [10.039, 3.067, 6.717], [-3.759, 7.847, 6.717], [0.32, 1.674, 7.424], [-0.599, 6.453, 7.422], [4.919, 0.08, 7.422], [4.001, 4.861, 7.424], [3.08, 9.642, 7.424], [8.601, 3.268, 7.424], [7.683, 8.049, 7.426], [2.913, 1.698, 7.823], [1.995, 6.479, 7.823], [7.512, 0.103, 7.827], [6.595, 4.886, 7.823], [5.674, 9.663, 7.824], [-1.685, 3.292, 7.824], [-2.602, 8.073, 7.823], [-0.403, 2.615, 8.524], [-1.32, 7.395, 8.521], [4.195, 1.021, 8.521], [3.277, 5.802, 8.522], [2.357, 10.581, 8.524], [7.877, 4.209, 8.522], [6.956, 8.988, 8.525], [0.658, 3.708, 9.048], [-0.257, 8.486, 9.045], [5.256, 2.115, 9.044], [4.338, 6.895, 9.047], [9.854, 0.524, 9.047], [8.936, 5.302, 9.048], [-4.865, 10.083, 9.051], [3.725, 0.204, 9.834], [2.806, 4.984, 9.835], [1.89, 9.761, 9.837], [7.404, 3.39, 9.834], [6.486, 8.169, 9.837], [-0.874, 1.796, 9.836], [-1.792, 6.577, 9.834], [-3.96, 10.46, 10.343], [1.561, 4.084, 10.342], [0.644, 8.862, 10.34], [6.158, 2.491, 10.338], [5.24, 7.269, 10.343], [10.757, 0.899, 10.342], [-3.036, 5.679, 10.34], [0.299, 1.628, 2.0], [-0.621, 6.408, 2.0], [4.898, 0.035, 2.0], [3.978, 4.815, 2.0], [3.058, 9.595, 2.0], [8.578, 3.222, 2.0], [7.658, 8.001, 2.0], [-1.658, 3.46, 2.441], [-2.578, 8.24, 2.441], [2.942, 1.867, 2.441], [2.022, 6.647, 2.441], [7.541, 0.274, 2.441], [6.621, 5.054, 2.441], [5.701, 9.833, 2.441], [0.004, 0.703, 2.009], [-0.916, 5.483, 2.009], [-1.836, 10.263, 2.009], [3.683, 3.89, 2.009], [2.764, 8.669, 2.009], [8.283, 2.296, 2.009], [7.363, 7.076, 2.009], [10.314, 3.192, 2.192], [-3.484, 7.972, 2.192], [2.035, 1.599, 2.192], [1.115, 6.379, 2.192], [6.634, 0.006, 2.192], [5.714, 4.786, 2.192], [4.794, 9.565, 2.192], [1.556, 0.225, 11.336], [0.635, 4.999, 11.335], [-0.284, 9.778, 11.332], [5.231, 3.406, 11.331], [4.313, 8.186, 11.335], [9.833, 1.817, 11.335], [8.917, 6.595, 11.334], [0.596, 0.038, 11.347], [-0.324, 4.811, 11.342], [-1.243, 9.589, 11.341], [4.272, 3.216, 11.34], [3.354, 7.996, 11.344], [8.874, 1.629, 11.344], [7.959, 6.406, 11.345], [2.299, 2.847, 11.077], [1.379, 7.624, 11.078], [6.894, 1.253, 11.075], [5.975, 6.03, 11.078], [5.052, 10.812, 11.078], [-2.3, 4.441, 11.076], [-3.224, 9.222, 11.079], [1.91, 1.964, 11.26], [0.988, 6.742, 11.26], [6.505, 0.37, 11.257], [5.584, 5.147, 11.258], [4.663, 9.929, 11.259], [10.188, 3.558, 11.259], [-3.612, 8.339, 11.261]], "held_atoms": [0, 1, 2, 3, 4, 5, 6, 7, 8, 9, 10, 11, 12, 13, 14, 15, 16, 17, 18, 19, 20, 21, 22, 23, 24, 25, 26, 27, 91, 92, 93, 94, 95, 96, 97, 98, 99, 100, 101, 102, 103, 104, 105, 106, 107, 108, 109, 110, 111, 112, 113, 114, 115, 116, 117, 118], "kicked_atoms": [132], "direction_of_the_kick": [0, 0, 1], "moves_of_over_0.2_Å_by_the_end_of_the_trial_at_7.591_eV": {"H 132": [2.41, 0.1, 3.02]}}, "run_times": ["r²SCAN relaxation in VASP (147 atoms): 1,088 s on 32 vCPUs (AMD EPYC).", "single point in VASP (r²SCAN), 7 runs (146 to 147 atoms): 67 to 545 s each on 32 vCPUs (AMD EPYC, Intel Xeon).", "single points of a free atom or molecule in VASP, in several spin states (r²SCAN) (1 atoms): 19 s on 16 vCPUs (Intel Xeon).", "a leg of a r²SCAN trajectory in VASP, 5 runs (147 atoms): 1,403 to 4,550 s each on 32 vCPUs (AMD EPYC, Intel Xeon).", "single points in VASP (r²SCAN, r²SCAN+rVV10, PBEsol, RPBE), 2 runs (146 to 147 atoms): 190 to 338 s each on 32 vCPUs (Intel Xeon).", "single points of a free atom or molecule in VASP, in several spin states (r²SCAN, r²SCAN+rVV10, PBEsol, RPBE) (1 atoms): 44 s on 16 vCPUs (Intel Xeon).", "r²SCAN single point in VASP, with Bader's charges by critic2 (147 atoms): 115 s on 32 vCPUs (AMD EPYC).", "single points in VASP (r²SCAN, HSE06), 2 runs (146 to 147 atoms): 706 to 3,457 s each on 32 vCPUs (Intel Xeon).", "single points of a free atom or molecule in VASP, in several spin states (r²SCAN, HSE06) (1 atoms): 64 s on 16 vCPUs (AMD EPYC)."]}